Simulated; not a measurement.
{"formula": "NbNi2TeSe2", "space_group": "P2_1/m", "property": "optical response and colour of a metal", "method": {"name": "r²SCAN+rVV10", "program": "dft", "known_error": "In our tests on 21 metals, its reflectance near 633 nm missed the measured one by 4 percentage points in the median, but by 19 to 28 in copper, TiN and AuAl₂, and in an earlier test by 38 in VN."}, "notes": ["The spectrum is that of independent particles, without local fields or spin–orbit coupling. The free electrons' damping isn't calculated, but taken as 0.1 eV. The transitions between bands are smeared by 0.1 eV, and their lifetimes, which would smooth peaks and dips, are left out.", "A reflectance is a flat surface's at normal incidence, and the colour is that of its mirror reflection in daylight. They and ε are means over polarisations. The film is free-standing and has that mean ε, and the sunlight is AM1.5G. The sphere is far smaller than the wavelength, and a value for a range is a mean over photon energy.", "Local fields would change ε most for light polarised perpendicular to its layers.", "The lowest plasmon is taken as the first energy at which ε₁ rises through zero with an ε₂ under 2, or under 5 if that zero is sharp. The strongest peak of energy loss can lie far higher. Over 8 eV ε₁ often grazes zero, so the plasmon can be many eV wide, and another zero could have counted. Its energy hasn't been tested against measurement."], "caution": "The crystal's structure or ground state is in some doubt; see the notes after the results.", "structure": {"cell": {"a": 7.257, "b": 3.524, "c": 10.061, "beta": 106.88}, "sites": [["Ni", "2e", 0.051, 0.25, 0.4328], ["Ni", "2e", 0.5924, 0.25, 0.0914], ["Nb", "2e", 0.2237, 0.25, 0.6963], ["Te", "2e", 0.6049, 0.25, 0.8379], ["Se", "2e", 0.7255, 0.25, 0.4949], ["Se", "2e", 0.9332, 0.25, 0.1823]], "relaxed_in": "r²SCAN+rVV10", "starting_structure": "a calculated one from the Open Quantum Materials Database"}, "values": {"unscreened_plasma_energy_of_free_electrons_eV": 1.93, "least_unscreened_plasma_energy_over_polarisations_eV": 0.59, "polarisation_of_plasmon_and_onset": "in the direction in which the crystal conducts best", "lowest_plasmon_eV": 19.04, "interband_onset_eV": null, "reflectance_percent": {"450 nm": 44, "550 nm": 42, "633 nm": 41, "650 nm": 40}, "permittivity_at_633_nm": {"ε1": 11, "ε2": 14}, "interband_ε2": {"0.5 eV": 28, "0.75 eV": 18, "1 eV": 11, "1.25 eV": 8.5, "1.5 eV": 9.8, "2 eV": 14, "3 eV": 11, "5 eV": 6.6}, "colour_CIELAB": {"L*": 71, "a*": -1, "b*": -2, "C*": 2}, "sunlight_absorbed_by_an_opaque_piece_percent": 58, "daylight_through_a_10_nm_film_percent": 29, "width_of_hyperbolic_range_eV": 0.0, "absorption_of_a_small_sphere_in_water_um2_per_um3": {"400 to 700 nm": 11, "700 to 1350 nm": 5.1}, "mean_interband_ε2_from_800_to_2500_nm": 14}, "ground_state": {"method": "r²SCAN+rVV10", "program": "dft", "energy_above_hull_meV_per_atom": 39, "magnetic_order": "none"}, "notes_on_the_results": {"notes": ["The free electrons' plasma energy is 1.93 eV (3.1 along b, 1.2 at 45° from a and 0.6 at 28° from c). The plasmon is given for light polarised in the direction in which the crystal conducts best. That polarisation's ε₁ first rises through zero at 1.27 eV, but with an ε₂ of 12 that is too damped to count as a plasmon. The lowest zero that is sharp, or has little loss, is the plasmon at 19.04 eV.", "Up to 8 eV, the mean ε₂ of the transitions between bands has local peaks of 16 at 2.4 eV and 8.7 at 5.5 eV. For light polarised in the direction in which the crystal conducts best, the ε₂ of the transitions between bands is already over 1 at 0.3 eV, the lowest energy that is looked at, so no onset is given. A clear window, in which it stays under 1 just above the plasmon, is looked for only where the plasmon lies under 5 eV.", "At 633 nm, by axis, ε is 6.0 + 15i along b, 8.8 + 4.7i at 31° from a and 18 + 21i at 48° from c. Depending on the polarisation, the reflectance runs from 28 to 50%, a contrast of 21 points by the unrounded values.", "Between 0.5 and 5 eV, a small sphere of it in water absorbs with its most prominent peak at 4.64 eV, where its cross-section for each volume is 50 μm² per μm³ and ε is −0.20 + 5.7i for the polarisation that absorbs most. The sphere's plasmon needs ε₁ near −3.5 and a small ε₂.", "From 2.49 eV to 4.72 eV, ε₁ is negative for one polarisation and positive for another, and that is the widest of several such stretches. But to count as hyperbolic it has to be larger in size than ε₂ in both, and no such range is 0.05 eV wide. Within that stretch it comes nearest at 3.40 eV, where ε is −4.5 + 8.5i at 43° from c and 7.1 + 5.8i at 26° from a.", "The remaining notes are on the crystal's structure and ground state.", "Another structure of this formula, one from OQMD in space group P2_1/m too but with its atoms arranged differently, lies 14 meV per atom below the crystal."]}, "run_times": {"this_property": ["r²SCAN+rVV10 single point with independent-particle optics (12 atoms, 240 k-points, 60-point k-mesh for the optics, 199 bands, k·p interpolation between the k-points): 74 s on 16 vCPUs (Intel Xeon)."]}}